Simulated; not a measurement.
{"material": "amorphous Zr₆₃Ta₃₇", "nominal_atomic_percent": {"Ta": 37.0, "Zr": 63.0}, "how_its_cells_were_made": "The learned potential PET-MAD-S 1.6 cooled 6 melts of about 100 atoms (starting temperature 2300 to 2500 K) at 18 to 19 K/ps, with its pressure corrected to DFT's, to 45% of their starting temperature, and then to 300 K in a few ps. VASP, in r²SCAN at one k-point, without spin, then relaxed each glass's atoms and volume at 0 K. So fast a quench leaves more disorder than a real glass has, and the composition may really crystallise or unmix.", "cell": "Number 4 of 6. One cell's values scatter about the glass's.", "atoms_in_the_cell": {"Ta": 38, "Zr": 64}, "structure": {"method": "A learned potential's quench, relaxed in r²SCAN by VASP.", "cubic_cell_side_angstrom": 12.974, "positions_angstrom": {"Ta": [[6.24, 10.29, 11.82], [6.93, 5.46, 12.4], [7.04, 10.64, 6.41], [9.53, 3.15, 4.91], [9.11, 5.94, 3.95], [4.31, 1.75, 11.54], [12.45, 5.29, 10.56], [2.1, 5.7, 9.38], [10.93, 12.43, 11.81], [12.77, 1.21, 0.52], [7.94, 3.03, 7.43], [5.26, 1.28, 3.88], [4.79, 6.47, 5.25], [12.3, 9.28, 1.85], [8.35, 12.35, 12.67], [6.17, 2.61, 9.55], [9.54, 11.65, 6.87], [4.84, 12.49, 6.35], [0.85, 9.26, 6.45], [11.29, 2.42, 2.64], [8.15, 7.15, 1.2], [4.07, 0.39, 8.93], [7.14, 9.95, 1.35], [2.02, 6.34, 12.08], [6.82, 3.45, 4.24], [0.86, 6.76, 2.24], [5.96, 8.09, 6.99], [10.4, 0.41, 4.55], [2.1, 8.69, 0.71], [10.41, 6.61, 9.2], [9.68, 8.87, 2.92], [6.29, 12.9, 10.79], [8.9, 1.0, 10.2], [12.24, 12.21, 6.5], [1.99, 6.99, 4.94], [4.25, 10.31, 1.37], [7.8, 7.98, 11.46], [6.98, 0.16, 8.1]], "Zr": [[12.56, 4.33, 0.48], [2.96, 7.82, 7.74], [8.1, 1.28, 2.46], [10.95, 6.5, 1.85], [5.14, 7.7, 0.1], [6.15, 5.62, 2.51], [2.01, 10.92, 8.78], [1.4, 0.3, 10.94], [5.22, 2.51, 6.62], [8.06, 8.57, 8.58], [12.43, 7.54, 12.45], [5.64, 12.82, 0.9], [5.65, 11.31, 3.78], [0.92, 0.95, 8.09], [2.7, 1.32, 0.74], [9.79, 9.56, 0.11], [2.56, 1.66, 5.54], [0.35, 8.21, 9.52], [9.18, 8.31, 5.77], [0.15, 10.43, 11.68], [5.27, 7.6, 9.96], [11.59, 10.57, 4.48], [10.37, 1.41, 7.56], [3.66, 11.73, 11.68], [7.45, 5.66, 6.09], [10.76, 12.19, 1.72], [12.69, 3.72, 8.28], [3.78, 4.17, 3.92], [2.11, 4.52, 6.44], [9.76, 5.78, 11.95], [1.22, 2.96, 2.77], [8.51, 11.26, 3.69], [9.57, 3.71, 9.79], [3.95, 9.55, 5.57], [2.86, 8.91, 10.97], [3.07, 3.0, 8.95], [7.32, 2.45, 12.26], [10.59, 9.11, 10.47], [3.93, 7.77, 2.85], [10.34, 5.15, 6.73], [6.78, 8.41, 3.93], [0.16, 0.11, 3.42], [1.18, 11.57, 1.06], [10.12, 2.19, 12.83], [1.61, 9.64, 3.53], [7.46, 5.6, 9.37], [3.16, 12.68, 3.19], [2.05, 11.83, 5.88], [3.23, 5.13, 1.1], [8.8, 4.19, 1.76], [7.65, 0.72, 5.49], [12.31, 4.89, 4.17], [12.05, 7.72, 4.47], [5.24, 10.61, 8.87], [12.44, 2.31, 5.47], [4.84, 5.23, 7.96], [1.71, 3.42, 11.64], [11.18, 9.24, 7.5], [5.3, 2.95, 1.39], [11.97, 2.04, 10.6], [12.94, 6.53, 7.22], [8.55, 11.19, 9.86], [4.51, 4.8, 11.17], [11.82, 11.81, 9.2]]}}, "density": {"method": "The volume that VASP's r²SCAN gave after the learned potential's quench.", "known_error": "Against 31 measured amorphous metals it was 3% high on average, and its root-mean-square error in a change was 9%.", "g_per_cm3": 9.67}, "resistivity": {"method": "Calculated by the Kubo–Greenwood formula, in r²SCAN without spin, by our plane-wave PAW DFT code, at 500 eV on a shifted 3×3×3 mesh. The formula's delta function is broadened to a half-width of 0.1 eV at 1/e of its height. The conductivity is averaged over the axes. The structure is VASP's relaxed one, with no thermal motion, so the temperature enters only by the Fermi function. Spin–orbit coupling, localisation beyond the cell, and a real sample's impurities, voids and surfaces are left out.", "known_error": "It narrowly missed our bar on 93 measured amorphous metals with under 40% of Mn, Fe and Co. It was about 10% low on average, and the root-mean-square error of the logarithm was 26% (32% among films), against 53% for one constant. By a split made afterwards, the 71 that are based on transition metals give 21% against 28%, with 83% of clearly different pairs in the right order, where our bar is 85%. All ten that measure over 300 µΩ cm came out at 0.4 to 0.7 of that. Only one of the 93 held nitrogen, and none was a boride or phosphide of an early transition metal.", "cautions": ["Some of these results are doubtful; see the notes after them."], "at_300_k_microohm_cm": 143.0, "at_other_broadenings_microohm_cm": {"0.05 eV": 146.0, "0.2 eV": 138.0, "0.4 eV": 132.0}, "notes_on_the_results": {"cautions": ["In this cell, Bragg reflections are stronger than in most of our glasses, and such partial order can lower the resistivity.", "In this cell, the program found no broadening at which the conductivity is level at 300 K.", "Among the checked alloys that were calculated at 100 to 200 µΩ cm, one constant did as well as this method (22%), so a small difference from another such alloy may not be real."]}}, "density_of_states": {"method": "Our sums over the same levels, in r²SCAN without spin, by our plane-wave PAW DFT code, each broadened by exp(−x²/s²) with s = 0.15 eV, and counting both spins.", "known_error": "It wasn't checked against measurements. A measured Sommerfeld coefficient is larger than the bare one, by the electrons' coupling to vibrations and spins.", "at_the_fermi_level_per_ev_and_atom": 1.1}, "run_times": ["r²SCAN ground state and Kubo–Greenwood sums in our DFT code (102 atoms): 521 s on 16 vCPUs (AMD EPYC)."]}